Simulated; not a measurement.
{"formula": "NaPuCl4", "space_group": "P4/mmm", "property": "effective masses", "method": {"name": "r²SCAN+rVV10 without spin–orbit coupling or phonons, as the bare bands' conductivity masses, averaged over each edge's carriers at 300 K", "program": "The DFT code and BoltzTraP2 26.3.1"}, "notes": ["A carrier's mass is the harmonic mean over directions.", "The distance to the next band is the least at one k-point, among the states within 0.1 eV of the edge.", "The masses are averaged over magnetic domains.", "A density-of-states mass is that of one band with both spins which would hold as many carriers.", "The moments are held in their order, which a real crystal may have lost at 300 K. Another order, even of nearly the same energy, can halve or double a heavy mass.", "Values are capped at 50 mₑ. A heavier mass is only rough, and the interpolation's noise can make it far too light.", "In reality an actinide's 5f bands are much changed by spin–orbit coupling and by correlation, which are left out, so the figures for any edge that is made of them are only a rough guide.", "The remaining notes are on the crystal's structure and ground state.", "A partly filled 5f shell has several states in r²SCAN, and a calculation can end in one that is up to 0.1 eV per atom above the lowest, with another gap and another ranking of the magnetic orders.", "r²SCAN puts the filled 5f levels of plutonium too high and the empty ones too low, so the real gap may be much wider than r²SCAN's, as it was by 1.5 to 2 eV in our tests of three dioxides.", "With spin–orbit coupling a gap in r²SCAN+rVV10 is usually too narrow, so it needn't be nearer the real one than the gap without.", "r²SCAN+rVV10 can choose the wrong magnetic order, or give one to a crystal that really has none."], "caution": "Some of these results are doubtful; see the notes after them.", "values": {"electron_mass_mₑ": 14, "electron_masses_by_direction_mₑ": {"in the ab plane": 9.5, "along c": "over 50"}, "electron_density_of_states_mass_mₑ": 10, "effective_density_of_conduction_states_at_300_K_per_cm3": 8.2e+20, "conduction_bottom_at": "X", "distance_to_the_next_conduction_band_of_its_spin_eV": 0.23, "distance_to_the_conduction_bottom_of_the_other_spin_eV": 1.58, "hole_mass_mₑ": 3.8, "hole_masses_by_direction_mₑ": {"in the ab plane": 2.6, "along c": "over 50"}, "hole_density_of_states_mass_mₑ": 4.0, "effective_density_of_valence_states_at_300_K_per_cm3": 2e+20, "valence_top_at": "Z", "distance_to_the_next_valence_band_of_its_spin_eV": 0.15, "distance_to_the_valence_top_of_the_other_spin_eV": 1.65}, "structure": {"cell": {"a": 4.697, "c": 6.763}, "sites": [["Na", "1a", 0, 0, 0], ["Pu", "1d", 0.5, 0.5, 0.5], ["Cl", "4i", 0, 0.5, 0.2587]], "relaxed_in": "r²SCAN+rVV10", "starting_structure": "a calculated one from the Alexandria database"}, "ground_state": {"method": "r²SCAN+rVV10", "program": "dft", "energy_above_hull_meV_per_atom": 37, "magnetic_order": "ferromagnetic", "kind_of_order_is_decided_in_this_method": false}, "notes_on_the_results": {"notes": ["Spin–orbit coupling, which is left out, takes much of r²SCAN+rVV10's gap, so the real masses may be far from these, and even several times lighter.", "Electrons, whose edge lies at X: 9.52 mₑ in the ab plane and 250 along c, with a harmonic mean of 14.0. Their density-of-states mass, that of one band with both spins which would hold as many carriers as all their valleys do, is 10.2 mₑ. At the edge's own wavevector, the next band of its spin lies 0.41 eV higher. Among the states within 0.1 eV of the edge, that vertical distance falls to about 0.23 eV. The other spin's edge lies about 1.58 eV higher.", "Holes, whose edge lies at Z: 2.56 mₑ in the ab plane and 120 along c, with a harmonic mean of 3.80. Their density-of-states mass, that of one band with both spins which would hold as many carriers as all their valleys do, is 4.02 mₑ. At the edge's own wavevector, the next band of its spin lies 0.35 eV lower. Among the states within 0.1 eV of the edge, that vertical distance falls to about 0.15 eV. The other spin's edge lies about 1.65 eV lower.", "The gap of these bands, 0.60 eV, is well under HSE06's, 3.09, so their edges may be other states than the real ones, or have other shapes.", "The remaining notes are on the crystal's structure and ground state.", "The ground state's moments on plutonium are the spins alone, without the orbital moments that spin–orbit coupling brings. The real moments on plutonium, and their order, may be quite different, or they may vanish.", "The magnetic order is undecided, since the lowest states are too close to rank with confidence.", "The gap depends on the order: in r²SCAN+rVV10 and on the same k-points, another state, with opposed spins and no net moment, has a gap that is 0.18 eV wider.", "A distortion to a lower symmetry strains the crystal by up to 0.9%, which is averaged out in the structure that is given."], "on_the_method": {"known_error": "We have no test on magnets or on bands as narrow as its electrons' and holes', whose masses depend strongly on the functional, and whose real carriers often hop as small polarons."}}, "run_times": {"this_property": ["r²SCAN+rVV10 single point with band energies, 5 runs (6 atoms, 240 k-points, spin-polarised): from 24 s (bands at 72 k-points) to 37 s (bands at 320 k-points) on 16 vCPUs (Intel Xeon), summing to 2.5 min.", "BoltzTraP2, band interpolation and Boltzmann transport (6 atoms, 4 bands, 543 irreducible k-points): 8 s on 4 vCPUs (AMD EPYC).", "Together these used 41 vCPU-minutes."]}}